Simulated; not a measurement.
{"formula": "Sn2P2S6", "space_group": "Pc", "property": "relaxed structure and ground state", "method": {"name": "r²SCAN0", "program": "dft", "in_general": "The crystal is relaxed with density functional theory in a plane-wave PAW code, using r²SCAN0, a hybrid of r²SCAN with a quarter of exact exchange, with spin. DFT starts from a learned potential's guess (PET-MAD or PET-OMat) where that lies near the starting structure, and from the starting structure too where the guess goes far. A few collinear magnetic orders are tried wherever a moment survives, and the relaxation keeps the starting symmetry unless such an order lowers it. All this is at 0 K, for perfectly ordered crystals, without zero-point energy, spin–orbit coupling, a Hubbard U or long-range dispersion forces. Here r²SCAN relaxes each crystal first and searches its magnetic orders. r²SCAN0 then relaxes it again on a coarser k-mesh, and its energy is corrected to the usual mesh by the change that r²SCAN shows between the two. In HSE06, where we tested it, that leaves an error of about 2 meV per atom in an insulator, and up to 20 in a metal. Where both functionals give a crystal no moments and a gap of over 0.15 eV, and r²SCAN shows that the coarser mesh displaces its structure, that is corrected in the same way.", "caveats": ["Here k is in the reciprocal axes of the conventional cell. r²SCAN0 is meant for wide gaps. In our tests, those that it put under 5 eV were 0.8 eV too wide on average."]}, "notes": ["Its formula, as written here, counts as 2 formula units."], "structure": {"cell": {"a": 6.581, "b": 7.572, "c": 12.099, "beta": 124.02}, "sites": [["Sn", "2a", 0, 0.1033, 0], ["Sn", "2a", 0.4751, 0.3511, 0.5292], ["P", "2a", 0.1003, 0.3579, 0.6453], ["P", "2a", 0.3403, 0.1366, 0.7711], ["S", "2a", 0.1057, 0.0564, 0.2435], ["S", "2a", 0.3376, 0.4589, 0.16], ["S", "2a", 0.5115, 0.0649, 0.6811], ["S", "2a", 0.5617, 0.2169, 0.96], ["S", "2a", 0.8844, 0.2509, 0.4619], ["S", "2a", 0.9211, 0.4491, 0.7247]], "relaxed_in": "r²SCAN0", "starting_structure": "a measured one from the Crystallography Open Database", "before_relaxation": {"space_group": "Pc", "cell": {"a": 6.513, "b": 7.488, "c": 11.31, "beta": 124}, "sites": [["Sn", "2a", 0, 0.1144, 0], ["Sn", "2a", 0.4363, 0.3755, 0.5009], ["P", "2a", 0.0682, 0.3608, 0.6566], ["P", "2a", 0.322, 0.1447, 0.7904], ["S", "2a", 0.0979, 0.052, 0.278], ["S", "2a", 0.2975, 0.4483, 0.1672], ["S", "2a", 0.4813, 0.0633, 0.6877], ["S", "2a", 0.5606, 0.2437, 0.9879], ["S", "2a", 0.8361, 0.2511, 0.4628], ["S", "2a", 0.8992, 0.4462, 0.7518]]}}, "values": {"volume_Å3_per_atom": 24.98, "density_g_per_cm3": 3.27, "formation_energy_eV_per_atom": -0.42, "band_gap_eV": 3.76, "least_direct_gap_eV": 3.82, "magnetic_order": "none"}, "measured": ["Measured at an unlisted temperature: a = 6.513 Å, b = 7.488 Å, c = 11.310 Å and β = 124.00° (Zeitschrift für Naturforschung B 29, 312, 1974; COD 7222638). The relaxed volume is 9.3% larger. In the measured cell, the relaxed fractional coordinates put the farthest atom 0.43 Å from its measured place."], "notes_on_the_results": {"notes": ["Relaxed Sn₂P₂S₆ (its formula unit is taken as SnPS₃): space group Pc, 20 atoms in the primitive cell, 24.98 Å³ per atom, 3.27 g/cm³", "Neighbours: Sn1 has 6 S at 2.64 to 3.38 Å [1 more S at 3.74 Å]. Sn2 has 4 S (2 at 2.64, 1 at 2.76 and 1 at 3.31 Å) [SnS₄, all to one side, with angles of 69 to 150°; 2 more S at 3.50 to 3.58 Å]. P1 and P2 have 3 S at 2.00 to 2.03 Å and 1 P at 2.22 Å. S1, S4 and S6 have 1 P at 2.00 to 2.01 Å and 1 Sn at 2.64 to 2.78 Å (P–S–Sn 89 to 97°). S2 and S5 have 1 P at 2.02 Å and 2 Sn (1 at 2.64 to 2.75 and 1 at 3.31 to 3.33 Å). S3 has 1 P at 2.03 Å and 2 Sn at 2.76 and 3.08 Å. The shortest Sn–P distance is 3.29 Å.", "The strongest bonds, judged by their lengths, form layers, and the shortest contact between those is Sn–S at 3.33 Å.", "DFT ends in this structure both from the starting structure and from a learned potential's guess. Those two relaxations were in r²SCAN, from whose result r²SCAN0 went on.", "Formation energy: −0.420 eV per atom, from grey Sn (space group Fd-3m), black P (space group Cmce; measured enthalpies usually start from red P or else from white P, which lies higher) and orthorhombic S₈ (space group Fddd).", "Magnetism: no moments.", "r²SCAN had relaxed the crystal to 24.68 Å³ per atom.", "Band gap (r²SCAN0): 3.76 eV, indirect, from a point near k = (0.17, 0.29, −0.22) to a point near k = (0.5, 0.12, −1). The least direct gap is 3.82 eV, at the zone-boundary point k = (0.5, 0, −1). On this structure r²SCAN's gap is 2.45 eV, and its least direct gap is 2.50 eV. Here k is in the reciprocal axes of the conventional cell. r²SCAN0 is meant for wide gaps. In our tests, those that it put under 5 eV were 0.8 eV too wide on average."]}, "run_times": {"this_calculation": ["r²SCAN single point, 3 runs (20 atoms): from 12 s (12 k-points) to 38 s (24 k-points, spin-polarised) on 4 vCPUs, summing to 82 s.", "r²SCAN single point (20 atoms, 80 k-points): 16 s on 16 vCPUs (Intel Xeon).", "r²SCAN relaxation, 3 runs (20 atoms): from 14 s (72 k-points, 2 steps) to 17 s (24 k-points, 9 steps) on 16 vCPUs (AMD EPYC), summing to 46 s.", "r²SCAN0 relaxation (20 atoms, 12 k-points, 10 steps): 87 s on 16 vCPUs (AMD EPYC).", "r²SCAN single point with band energies, 2 runs (20 atoms, 24 k-points): 10 s (bands at 41 k-points) and 16 s (bands at 74 k-points) on 16 vCPUs (AMD EPYC).", "r²SCAN single point with band energies (20 atoms, 24 k-points, bands at 9 k-points): 21 s on 4 vCPUs (Intel Xeon).", "r²SCAN0 single point with band energies (20 atoms, 24 k-points, bands at 6 k-points): 74 s on 32 vCPUs (Intel Xeon).", "Together these used 93 vCPU-minutes."]}}